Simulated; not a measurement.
{"step": "Si–Si + H₂ → Si–H + H–Si", "site": "a vacancy of O", "place": "0.2 Å into the amorphous SiO₂ from interface 1, Si(001) under nitrided SiO₂", "stack": "nitrided SiO₂ on Si(001)", "series": ["the step Si–Si + H₂ → Si–H + H–Si, at the O vacancy of amorphous SiO₂ in a stack of nitrided SiO₂ on Si(001), by its depth at interface 1, Si(001) under nitrided SiO₂"], "model": "The clean cell has 262 atoms and is 12.2 × 12.2 Å in the plane. It repeats 18 Å of Si and 12 Å of amorphous SiO₂, with no vacuum. In the plane the Si has r²SCAN's lattice constant (a = 5.444 Å). The film is one small, fully bonded network of about 2.3 g/cm³, which stands in for the glass. It has six N atoms near interface 1 and three near interface 2, but its band edges and permittivity are taken as the pure oxide's. The channel's atoms with one, two and three bonds to O or N number 4, 4 and 2 at interface 1, and 4, 6 and 1 at interface 2. The cell is one of 48 networks that were annealed by switching bonds under a model of springs, with five H atoms on chosen sorts of site. The learned potential PET-MAD relaxed the lowest, and r²SCAN chose among eight for a low energy, a clean gap, a small field in the channel and a usual density. The cell was aged until 47 anneals and pushes with PET-MAD proposed nothing that r²SCAN put 0.01 eV lower. r²SCAN then relaxed its atoms and its period. A real interface has many local structures, and this is only one.", "method": "Plane-wave PAW DFT in our DFT code, with waves that fade out about a cutoff of 510 eV and end at 561, the one k-point (¼, ¼, ¼) and 0.01 eV of Gaussian smearing. A model of springs sketched routes for this step, with its possible partners and the sides from which they meet. PET-MAD and another learned potential followed those, and proposed 2 routes. The meta-GGA r²SCAN took a single point at each one's top, and relaxed the ends of each, with all atoms free in a fixed lattice. It ran a climbing-image nudged elastic band of five inner images on 2 of them, and the one with about the lowest top is given, with a preference for the named bonds and for low ends. The screened hybrid HSE06 then relaxed that route's ends and band again. The values in the double range-separated hybrid HISS are single points on HSE06's structures. The values in r²SCAN+rVV10 and the GGA RPBE are single points on r²SCAN's structures. The periodic images of each stage's fitted dipole are removed by this study's own model of layered dielectrics. Every functional's start, top and end were solved with a search for lower electronic states. This is one step at one site of one model, and another mechanism can be lower. The energies have no vibrations, tunnelling or temperature.", "known_errors": "Against 10 measured activation energies of H₂'s reaction with dangling bonds and of the H's loss, with zero-point terms, HSE06 was 0.35 eV off on average (16% of their size). That missed our marks, but beat predicting no change between like cases. The others' mean misses were: HISS 0.36 eV (17%), r²SCAN 0.39 eV (18%). At the Si and Ge of a channel, its barriers counted from H₂ in the gas were on average 0.33 eV too low (21%), and its energies to free an H atom 0.48 eV too high (18%). Some of the measured barriers count from H₂ dissolved in the oxide, which could move that first error by 0.1 eV (6%) either way. Those are all in Si, SiGe, SiC or SiO₂, and no other material's, passivant's or step's energy was checked. In 162 cases drawn at random, a wider search from another seed found a top over 0.1 eV lower in r²SCAN for 11, by up to 1.05 eV (65% of its barrier). In 124 cases, VASP's r²SCAN barrier on the same structures differed by 0.01 eV on average (0.9%). A site alone was relaxed once from the clean stack's structure, with no search for lower forms. ", "notes": ["In HSE06 and r²SCAN the program warned that an end may lie above its minimum, which would make the barrier from it too low.", "In HSE06 the path passes a well of at least 0.20 eV, so it is more than one step, and only one of its tops was climbed.", "In HSE06 the path dips at least 0.11 eV under its start on that side of the top, so the barrier from that dip is higher."], "conventions": "The reaction energy is the end's less the start's. Each is this route's own local minimum, with the reactants or the products side by side, and their lowest form can lie well under it. Atoms keep their numbers in the clean stack, but for added ones and the site's own H, which follow those, and z runs across the layers. Each near atom is given in one periodic image, so a bond may cross the cell's edge. An IAO charge is an atom's charge in our DFT code's intrinsic atomic orbitals.", "bonds_in_HSE06": {"broken": ["Si121–Si158", "H263–H264"], "formed": ["Si121–H263", "Si158–H264"]}, "barrier_eV": {"HSE06": 1.52, "HISS": 1.67, "r²SCAN": 1.46, "r²SCAN+rVV10": 1.47, "RPBE": 1.38}, "reverse_barrier_eV": {"HSE06": 1.87, "HISS": 2.14, "r²SCAN": 1.8, "r²SCAN+rVV10": 1.78, "RPBE": 1.58}, "reaction_energy_eV": {"HSE06": -0.35, "HISS": -0.46, "r²SCAN": -0.34, "r²SCAN+rVV10": -0.31, "RPBE": -0.19}, "eV over the neutral site alone and H₂ in the gas": {"start": {"HSE06": 0.66, "HISS": 0.63, "r²SCAN": 0.62, "r²SCAN+rVV10": 0.52, "RPBE": 0.96}, "top": {"HSE06": 2.18, "HISS": 2.3, "r²SCAN": 2.07, "r²SCAN+rVV10": 1.98, "RPBE": 2.35}, "end": {"HSE06": 0.31, "HISS": 0.17, "r²SCAN": 0.28, "r²SCAN+rVV10": 0.21, "RPBE": 0.77}}, "agreement_of_the_functionals": {"spread_of_the_barrier": "0.29 eV, or 19% of HSE06's barrier", "all_give_the_reaction_energy_one_sign": true}, "paths": {"HSE06": {"distance_along_it_angstrom": [0.0, 1.65, 3.12, 4.82, 6.02, 7.49, 8.93], "uncorrected_energy_eV": [0.0, 0.1, -0.11, 1.52, 0.71, -0.22, -0.35], "lengths_angstrom": {"Si121–Si158": [2.46, 2.45, 2.44, 2.89, 3.2, 3.48, 3.61], "Si121–H263": [2.7, 2.37, 2.34, 2.48, 1.77, 1.49, 1.47], "Si158–H264": [2.53, 2.46, 2.92, 1.72, 1.5, 1.45, 1.46], "H263–H264": [0.75, 0.75, 0.76, 1.34, 1.96, 1.94, 1.95]}}, "r²SCAN": {"distance_along_it_angstrom": [0.0, 1.38, 3.23, 4.88, 6.09, 7.64, 8.87], "uncorrected_energy_eV": [0.0, 0.15, -0.04, 1.46, 0.7, -0.25, -0.34], "lengths_angstrom": {"Si121–Si158": [2.46, 2.45, 2.44, 2.89, 3.21, 3.51, 3.61], "Si121–H263": [2.75, 2.46, 2.33, 2.53, 1.81, 1.49, 1.47], "Si158–H264": [2.53, 2.47, 2.81, 1.72, 1.5, 1.45, 1.46], "H263–H264": [0.74, 0.75, 0.75, 1.35, 1.97, 1.93, 1.96]}}}, "hydrogen's_vibrations_in_r²SCAN": {"moving_atoms_with_all_others_held": ["H263", "H264"], "harmonic_modes_per_cm": {"start": [331, 404, 417, 537, 743, 4322], "top": ["922i", 557, 743, 901, 1047, 1570], "end": [648, 717, 879, 1028, 2244, 2300], "H₂ in the gas": [4437]}, "zero_point_energy_to_add_eV": {"barrier": {"H": -0.12, "D": -0.085}, "top_over_H₂_in_the_gas": {"H": 0.02, "D": 0.02}, "reverse_barrier": {"H": -0.186, "D": -0.131}, "reaction_energy": {"H": 0.066, "D": 0.047}}}, "rates": {"about": "Estimates as (kT/h) exp(−barrier/kT), with any zero-point term above, and with no entropy or tunnelling. They are for atoms that already lie as at that end, so the supply of a reactant isn't in them. A barrier under 0.15 eV has none, nor has a path with no top between its ends, or an end that is held or that lies over a dip. The isotope ratio is from the harmonic partition functions of the modes above. An error of 0.1 eV is a factor of 18 at 125 °C, and of 6 at 400 °C.", "forward at 125 °C": {"log10_per_second": {"r²SCAN": -4.0, "r²SCAN+rVV10": -4.2, "RPBE": -3.0}, "spread_in_decades": 1.2, "rate_over_that_with_D_for_every_moving_H": 4.3}, "forward at 400 °C": {"log10_per_second": {"r²SCAN": 3.1, "r²SCAN+rVV10": 3.0, "RPBE": 3.7}, "spread_in_decades": 0.7, "rate_over_that_with_D_for_every_moving_H": 2.8}, "reverse at 125 °C": {"log10_per_second": {"HSE06": -8.4, "HISS": -11.8, "r²SCAN": -7.5, "r²SCAN+rVV10": -7.3, "RPBE": -4.7}, "spread_in_decades": 7.1, "rate_over_that_with_D_for_every_moving_H": 4.8}, "reverse at 400 °C": {"log10_per_second": {"HSE06": 0.5, "HISS": -1.5, "r²SCAN": 1.1, "r²SCAN+rVV10": 1.2, "RPBE": 2.7}, "spread_in_decades": 4.2, "rate_over_that_with_D_for_every_moving_H": 2.5}}, "electrons_in_HSE06": {"gap of Si, eV": 1.13, "start": {"iao_charges": {"H263": -0.03, "H264": 0.05, "Si158": 1.44, "Si121": 0.49}}, "top": {"iao_charges": {"H263": -0.27, "H264": -0.07, "Si158": 1.62, "Si121": 0.69}}, "end": {"iao_charges": {"H263": -0.13, "H264": -0.22, "Si158": 1.57, "Si121": 0.69}}}, "ends_in_HSE06": {"start": [{"atom": "H263", "bonds_angstrom": {"H264": 0.747}}, {"atom": "H264", "bonds_angstrom": {"H263": 0.747}}, {"atom": "Si158", "bonds_angstrom": {"O246": 1.634, "O191": 1.634, "O189": 1.654, "Si121": 2.457}, "bond_angles_degrees": [102.5, 104.4, 104.8, 106.9, 115.2, 123.5]}, {"atom": "Si121", "bonds_angstrom": {"O252": 1.666, "Si114": 2.394, "Si119": 2.427, "Si158": 2.457}, "bond_angles_degrees": [101.5, 102.9, 106.0, 107.4, 114.5, 123.5]}], "end": [{"atom": "H263", "bonds_angstrom": {"Si121": 1.468}}, {"atom": "H264", "bonds_angstrom": {"Si158": 1.46}}, {"atom": "Si158", "bonds_angstrom": {"H264": 1.46, "O191": 1.622, "O246": 1.633, "O189": 1.634}, "bond_angles_degrees": [102.1, 104.0, 104.5, 114.0, 116.0, 116.2]}, {"atom": "Si121", "bonds_angstrom": {"H263": 1.468, "O252": 1.658, "Si119": 2.311, "Si114": 2.364}, "bond_angles_degrees": [96.4, 106.1, 107.3, 113.3, 115.8, 118.1]}]}, "near_atoms_in_HSE06_angstrom": {"start": {"H264": [1.14, 1.64, 0.11], "H263": [1.26, 1.18, -0.47], "Si158": [0.32, -0.3, 1.53], "Si121": [0.39, -1.36, -0.68], "O189": [-0.11, 1.28, 1.77], "O246": [-0.84, -1.11, 2.34], "O191": [1.83, -0.41, 2.16], "Si130": [-1.32, 2.84, -0.84], "Si131": [-1.51, 2.09, 1.47], "O252": [0.92, -2.89, -0.3], "Si114": [1.98, -0.41, -2.2], "Si119": [-1.57, -1.67, -2.08], "N141": [-2.74, 0.85, 1.93], "Si184": [-2.28, -0.59, 2.91], "Si163": [3.3, 0.26, 1.97], "O234": [3.84, -0.08, 0.48], "Si125": [3.75, 0.58, -1.01], "O202": [3.43, 2.16, -0.73], "Si111": [0.7, 3.28, -2.08], "Si102": [1.33, 1.46, -3.5], "O240": [-3.69, -2.11, 0.43], "O250": [3.17, 1.86, 2.22], "Si129": [-3.29, -2.88, -1.0], "Si122": [2.75, 3.63, -0.9], "Si123": [1.38, -4.36, -0.89], "O227": [-2.04, -0.05, 4.44], "N137": [2.54, 4.18, 0.76], "Si104": [2.67, -2.19, -3.59], "Si110": [-1.0, -3.42, -3.58], "Si172": [3.57, 3.4, 1.93]}, "top, those over 0.1 Å from the start": {"H264": [0.0, 0.0, 0.0], "H263": [-0.51, 0.9, -0.84], "Si158": [0.34, -0.16, 1.68], "Si121": [0.38, -1.41, -0.92], "O189": [-0.07, 1.39, 1.92], "Si130": [-1.2, 2.6, -0.81], "O202": [3.25, 2.09, -0.66]}, "end, those over 0.1 Å from the start": {"H264": [0.98, 0.13, 0.64], "H263": [-0.56, -0.88, 0.0], "Si158": [0.57, 0.16, 2.04], "Si121": [0.13, -1.59, -1.09], "O189": [-0.05, 1.66, 2.25], "O246": [-0.66, -0.85, 2.45], "O191": [1.96, -0.16, 2.81], "Si130": [-1.27, 2.76, -0.78], "Si131": [-1.44, 2.23, 1.61], "O252": [0.77, -2.97, -0.44], "Si114": [1.9, -0.48, -2.19], "Si119": [-1.74, -1.87, -2.42], "N141": [-2.66, 0.95, 1.97], "Si184": [-2.18, -0.47, 2.95], "Si163": [3.4, 0.35, 2.22], "O234": [3.66, -0.12, 0.68], "Si125": [3.6, 0.48, -0.84], "O202": [3.2, 2.05, -0.61], "O240": [-3.58, -2.09, 0.35], "O250": [3.34, 1.96, 2.34], "Si129": [-3.33, -2.94, -1.08], "Si123": [1.32, -4.42, -0.97], "O227": [-2.03, 0.04, 4.5], "Si110": [-1.07, -3.61, -3.78], "Si172": [3.63, 3.5, 1.96]}}, "other_routes_in_r²SCAN": ["Its top lies 0.01 eV over the given one's."], "run_times": ["r²SCAN relaxation in our DFT code (262 atoms): 54 s on 16 vCPUs (AMD EPYC).", "r²SCAN single point with a search for lower states in our DFT code, 5 runs (261 to 263 atoms): 115 to 378 s each on 16 vCPUs (AMD EPYC, Intel Xeon).", "sketches of the reaction's routes from a model of springs: 3 s on 2 vCPUs (Intel Xeon).", "searches for saddles and their ends with a learned potential, and not DFT (263 atoms): 37 s on one shared H100.", "r²SCAN single point in our DFT code, 2 runs (263 atoms): 50 to 70 s each on 16 vCPUs (Intel Xeon).", "r²SCAN relaxation of a reaction's end in our DFT code, 5 runs (261 to 263 atoms): 72 to 118 s each on 16 vCPUs (AMD EPYC, Intel Xeon).", "search of the reaction's routes with the learned potential PET-MAD (263 atoms): 528 s on 16 vCPUs (AMD EPYC).", "r²SCAN elastic band in our DFT code, 2 runs (263 atoms): 935 to 2,461 s each on 16 vCPUs (AMD EPYC, Intel Xeon).", "HSE06 relaxation in our DFT code (262 atoms): 19 s on one H200.", "HSE06 single point with a search for lower states in our DFT code (262 atoms): 33 s on one H200.", "HSE06 relaxation of a reaction's end in our DFT code, 2 runs (263 atoms): 270 to 444 s each on 16 vCPUs (AMD EPYC, Intel Xeon).", "HSE06 elastic band in our DFT code (263 atoms): 5,277 s on 32 vCPUs (AMD EPYC 9755).", "HSE06 single point with a search for lower states in our DFT code, 4 runs (261 to 263 atoms): 35 to 40 s each on one H100.", "HSE06 relaxation of a reaction's end in our DFT code (261 atoms): 19 s on one H100.", "HISS single point with a search for lower states in our DFT code, 4 runs (261 to 263 atoms): 50 to 75 s each on one H100.", "HISS single point with a search for lower states in our DFT code (262 atoms): 62 s on one H200.", "RPBE single point with a search for lower states in our DFT code, 5 runs (261 to 263 atoms): 76 to 139 s each on 16 vCPUs (AMD EPYC, Intel Xeon).", "r²SCAN+rVV10 single point with a search for lower states in our DFT code, 5 runs (261 to 263 atoms): 92 to 316 s each on 16 vCPUs (AMD EPYC, Intel Xeon).", "r²SCAN displacements of hydrogen in our DFT code, 3 runs (263 atoms): 651 to 773 s each on 16 vCPUs (Intel Xeon)."]}